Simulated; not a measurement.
{"formula": "Li(NH3)At", "space_group": "P2_1", "property": "band gap", "method": {"name": "HSE06, without phonons or spin–orbit coupling, but for the values that name the coupling", "program": "dft", "known_error": "We have no test against measurement on compounds of At, and in our tests on ten ionic halides to which it gave 4 to 6 eV, HSE06 was 1.1 to 2.6 eV narrower than the measured band gap."}, "notes": ["The change that spin–orbit coupling makes to the gap is from HSE06 made self-consistent with it.", "The remaining notes are on the crystal's structure and ground state.", "Nearly all the compounds of At from which the hull is built are copies of like elements' compounds, so a missing competing phase is likelier than usual.", "Spin–orbit coupling, left out unless a result names it, is strong in At. In our r²SCAN tests it raised four astatides' formation energies by 0.2 eV per At atom, lowered KAtF₄'s by as much, and narrowed the astatides' gaps by up to 0.9 eV."], "values": {"band_gap_eV": 4.21, "gap_type": "direct", "valence_top_at": "Γ", "conduction_bottom_at": "Γ", "least_direct_gap_eV": 4.21, "band_gap_with_spin_orbit_eV": 3.35, "least_direct_gap_with_spin_orbit_eV": 3.35}, "structure": {"cell": {"a": 4.663, "b": 6.009, "c": 7.603, "beta": 107.68}, "sites": [["Li", "2a", 0.1721, 0, 0.345], ["N", "2a", 0.0728, 0.7693, 0.1469], ["H", "2a", 0.1113, 0.615, 0.2045], ["H", "2a", 0.146, 0.2698, 0.9336], ["H", "2a", 0.1969, 0.7784, 0.0576], ["At", "2a", 0.35, 0.7818, 0.6996]], "relaxed_in": "r²SCAN+rVV10", "starting_structure": "a guess, made by putting other elements into another crystal's structure, with its cell estimated from like compounds, by learned potentials and a fit to DFT's volumes"}, "ground_state": {"method": "r²SCAN+rVV10", "program": "dft", "energy_above_hull_meV_per_atom": 0, "band_gap_eV": 3.75, "band_gap_with_spin_orbit_eV": 2.96, "magnetic_order": "none"}, "notes_on_the_results": {"notes": ["The remaining notes are on the crystal's structure and ground state.", "The crystal's structure is within 0.1 Å of space group Cmc2_1."]}, "run_times": {"this_property": ["HSE06 single point with band energies (12 atoms, 36 k-points, bands at 6 k-points): 15 s on 16 vCPUs (AMD EPYC).", "HSE06 single point (12 atoms, 24 k-points): 11 s on 16 vCPUs (AMD EPYC).", "HSE06+SOC single point (12 atoms, 24 k-points): 2.1 min on 16 vCPUs (AMD EPYC).", "Together these used 41 vCPU-minutes."]}}